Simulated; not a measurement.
{"formula": "Mg2Ge", "space_group": "Fm-3m", "property": "the electronic and static permittivities, Born charges and optical vibrations at Γ", "method": {"name": "the dielectric response, starting from the crystal as relaxed in PBEsol", "program": "our DFT code", "as_run": ["Our DFT code calculated the response to a field and the vibrations at Γ by perturbation theory in PBEsol, for the relaxed crystal. The k-mesh may be coarse for the vibrations. It wasn't refined further, since a small error in their forces would change the static permittivity by under 4%."], "in_general": "Perturbation theory gives the electronic permittivity and, except in most magnets, the Born charges. Where it can't take the ground state's functional, another stands in. Harmonic vibrations give the ions' part. Against measurements, r²SCAN's electronic permittivity was typically 5% off (HSE06's 2%), at worst 31% high or 66% low, and the top frequency 3%. Across 120 crystals, r²SCAN's static permittivity was typically 4% off below 20, and 21% above. Our DFT code gives the electrons' response and force constants. A repeat uses VASP. Our own scripts take slopes where runs give only forces or Berry phases, impose symmetry and sum rules, find the modes, and apply Gonze and Lee's formulas.", "caveats": ["In our tests r²SCAN's ε∞ was 7% above measurement in GaAs, but 29% in Cu₂O, whose band edge has d states."]}, "caution": "Some of these results are doubtful; see the notes after them.", "structure": {"cell": {"a": 6.362}, "sites": [["Mg", "8c", 0.25, 0.25, 0.25], ["Ge", "4a", 0, 0, 0]], "relaxed_in": "PBEsol", "starting_structure": "a measured one from the Crystallography Open Database"}, "values": {"electronic_permittivity": null, "static_permittivity": null, "refractive_index": null, "birefringence": null, "lowest_optical_vibration_at_Γ_in_cm⁻¹": null, "highest_vibration_at_Γ_without_the_longitudinal_shift_in_cm⁻¹": null, "highest_vibration_at_Γ_with_the_longitudinal_shift_in_cm⁻¹": null}, "notes_on_the_results": {"notes": ["Our DFT code calculated the response to a field and the vibrations at Γ by perturbation theory in PBEsol, for the relaxed crystal. The k-mesh may be coarse for the vibrations. It wasn't refined further, since a small error in their forces would change the static permittivity by under 4%.", "This tool's values are printed only as calculated, and are too unsure to count as results. In PBEsol the gap is only 0.08 eV, which is under the limit that we set for relying on the response to a field.", "Electronic permittivity ε∞, with the ions held: 16.40. Well below the gap and above the vibrations, the mean gives a refractive index of 4.049. In PBEsol, whose gaps are usually too narrow, the least direct gap is only 1.04 eV, so the index and the figures that follow from it may be too large. In our tests r²SCAN's ε∞ was 7% above measurement in GaAs, but 29% in Cu₂O, whose band edge has d states.", "Born charges in e, as means over directions: Mg +1.80, Ge −3.60.", "Static permittivity, with the ions free and the cell held: 23.7. The ions' part comes from the vibration at 216 cm⁻¹, whose kinetic energy is 60% Mg and 40% Ge.", "Optical vibrations at Γ, without the longitudinal shift, in cm⁻¹: 216* (×3), 256 (×3). Those marked * are infrared-active. The lowest one's kinetic energy is 60% Mg and 40% Ge, and the highest one's 100% Mg. With the field that a long polar wave brings, the highest frequency in any direction is 259 cm⁻¹, and that vibration's kinetic energy is 60% Mg and 40% Ge."], "on_the_method": {"caveats": ["This tool's values are printed only as calculated, and are too unsure to count as results.", "In PBEsol, whose gaps are usually too narrow, the least direct gap is only 1.04 eV, so the index and the figures that follow from it may be too large."]}}, "run_times": {"this_calculation": ["Our DFT code, PBEsol DFPT Γ-point phonons, permittivity and Born charges with their ground state (3 atoms, 7×7×7 k-mesh, 10×10×10 non-uniform k-mesh for the field's response in a reduced basis): 21 s on 4 vCPUs (Intel Xeon)."]}}